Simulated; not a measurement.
{"formula": "Y2Fe2Rh2IrB4", "space_group": "Fmmm", "property": "relaxed structure and formation energy", "method": {"name": "r²SCAN", "program": "dft", "known_error": "On magnetic metals in our tests, it missed measured formation enthalpies by 0.08 eV per atom and volumes by 2% on average. Its competing phases and elements may have used any of our builds. Put on one zero, their energies agreed within 0.13 meV per atom in nine of ten, but about one magnetic run in fifty ended in another state."}, "notes": ["A learned potential took the relaxation's first steps, and DFT finished it. No distortion of lower symmetry was looked for, except any that an order of spins or orbitals brings, so the crystal may be unstable against one.", "The values with spin–orbit coupling rest on a further run, with no atom moved and the spins started along c. All the others leave it out.", "The hull is built from a list of measured and predicted phases of these elements, in the same method. Most of those were relaxed by a learned potential and then loosely by DFT, which in a few left the potential's cell as it was.", "In our tests the cohesive energies of 22 transition metals missed by 0.4 eV per atom on average, and a compound carries its elements' errors in proportion.", "The states at the Fermi level are averaged over about 0.1 eV.", "Our list of phases has no other structure of this formula, so none was compared.", "r²SCAN puts the magnetic metals Cr, Fe and Co too low in energy beside many of their compounds, so one that has been made can seem unstable, most of all where that element is among its competing phases. In our tests, the formation energies of CoSb, Co₂P, Zr₂Co, HfCo₂, FeGe, FeSi and Cr₃Si lay about 0.1 to 0.2 eV per atom above measured ones, but those of Pt's alloys with Cr or Fe (CrPt₃, FePt, FePt₃ and Fe₃Pt) lay about as far below.", "r²SCAN can give a metal moments that are too large, or that the real one lacks, and can choose the wrong order."], "structure": {"cell": {"a": 5.294, "b": 9.668, "c": 11.393}, "sites": [["Y", "8i", 0, 0, 0.3574], ["Fe", "8e", 0.25, 0.25, 0], ["Rh", "8f", 0.25, 0.25, 0.25], ["Ir", "4a", 0, 0, 0], ["B", "16m", 0, 0.1638, 0.1264]], "relaxed_in": "r²SCAN", "before_relaxation": {"source": "a calculated one from the Open Quantum Materials Database", "space_group": "Fmmm", "cell": {"a": 5.352, "b": 9.557, "c": 11.302}, "sites": [["Y", "8i", 0, 0, 0.3601], ["Fe", "8e", 0.25, 0.25, 0], ["Rh", "8f", 0.25, 0.25, 0.25], ["Ir", "4a", 0, 0, 0], ["B", "16m", 0, 0.169, 0.1227]]}}, "values": {"formation_energy_eV_per_atom": -0.603, "energy_above_hull_meV_per_atom": 60, "cohesive_energy_eV_per_atom": 6.09, "band_gap_eV": 0.0, "states_at_fermi_level_per_eV_per_atom": 0.36, "unenhanced_sommerfeld_coefficient_mJ_per_K2_per_mol_of_atoms": 0.84, "density_g_per_cm3": 8.32, "volume_Å3_per_atom": 13.25, "magnetic_order": "antiferromagnetic", "kind_of_order_is_decided_in_this_method": true, "net_moment_μB_per_formula_unit": 0.0, "formation_energy_with_spin_orbit_eV_per_atom": -0.601, "band_gap_with_spin_orbit_eV": 0.0, "states_at_fermi_level_with_spin_orbit_per_eV_per_atom": 0.36, "dimensions_of_bonding": 3, "is_polar": false, "nearest_neighbours_Å": {"Rh–B": 2.1, "Fe–B": 2.13, "Ir–B": 2.14, "Y–Rh": 3.02}, "neighbours": {"Y": "4 Rh at 3.02 Å, 8 B (2 at 3.07, 4 at 3.09 and 2 at 3.26 Å), 2 Ir at 3.11 Å, 4 Fe at 3.20 Å and 3 Y (1 at 3.25 and 2 at 3.61 Å)", "Fe": "4 B at 2.13 Å, 2 Fe at 2.65 Å, 2 Ir at 2.76 Å, 2 Rh at 2.85 Å and 4 Y at 3.20 Å", "Rh": "4 B at 2.10 Å, 2 Rh at 2.65 Å, 2 Fe at 2.85 Å and 4 Y at 3.02 Å", "Ir": "4 B at 2.14 Å, 4 Fe at 2.76 Å and 4 Y at 3.11 Å", "B": "2 Rh at 2.10 Å, 2 Fe at 2.13 Å, 1 Ir at 2.14 Å and 4 Y (1 at 3.07, 2 at 3.09 and 1 at 3.26 Å)"}, "shortest_distances_of_other_pairs_Å": {"Rh–Ir": 3.96}, "lowest_mixture_of_other_formulas": [{"formula": "YRhB2", "space_group": "Pnma", "share_of_atoms": 0.315, "formation_energy_eV_per_atom": -0.776, "structure_is_from": "our own calculations"}, {"formula": "Y2Rh2Ir3B4", "space_group": "Fmmm", "share_of_atoms": 0.307, "formation_energy_eV_per_atom": -0.846, "structure_is_from": "OQMD"}, {"formula": "Fe2B", "space_group": "I4/mcm", "share_of_atoms": 0.273, "formation_energy_eV_per_atom": -0.243, "structure_is_from": "the Materials Project"}, {"formula": "Y6Rh5Ir", "space_group": "Cmmm", "share_of_atoms": 0.087, "formation_energy_eV_per_atom": -0.878, "structure_is_from": "Alexandria"}, {"formula": "YRh3B", "space_group": "Pm-3m", "share_of_atoms": 0.018, "formation_energy_eV_per_atom": -0.828, "structure_is_from": "the Materials Project"}], "energy_above_that_mixture_meV_per_atom": 60}, "notes_on_the_results": {"notes": ["The formation energy is relative to hcp Y (ferromagnetic in r²SCAN, unlike the real metal; the moments lower that metal by about 40 meV per Y atom), ferromagnetic bcc Fe, fcc Rh, fcc Ir and α-rhombohedral B."]}, "run_times": {"relaxation_and_ground_state": ["The learned potential PET-OMat, first guess at the structure, which DFT may not use (11 atoms): 11 s on 4 vCPUs (AMD EPYC).", "r²SCAN single point, 6 runs (11 atoms): from 14 s (60 k-points, spin-polarised) to 34 s (256 k-points, spin-polarised, light settings) on 4 vCPUs (Intel Xeon), summing to 2.5 min.", "r²SCAN single point, 16 runs (spin-polarised): from 5 s (11 atoms, 240 k-points, light settings) to 41 s (22 atoms, 384 k-points) on 16 vCPUs, summing to 4.9 min.", "r²SCAN relaxation, 3 runs (spin-polarised): from 12 s (11 atoms, 256 k-points, 8 steps) to 56 s (22 atoms, 384 k-points, 5 steps) on 16 vCPUs (AMD EPYC), summing to 97 s.", "r²SCAN single point with band energies (22 atoms, 384 k-points, bands at 160 k-points, spin-polarised): 46 s on 16 vCPUs (AMD EPYC).", "r²SCAN single point with density of states (22 atoms, 81 k-points, 648-point k-mesh for the density of states, spin-polarised): 41 s on 16 vCPUs (Intel Xeon).", "r²SCAN+SOC single point with density of states (22 atoms, 81 k-points, 648-point k-mesh for the density of states): 2.4 min on 16 vCPUs (Intel Xeon).", "Together these used 2.9 vCPU-hours."]}}